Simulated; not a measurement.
{"formula": "C12H12N2Te2", "space_group": "P-1", "property": "electric field gradients and quadrupole couplings", "method": {"name": "r²SCAN+rVV10", "program": "dft", "known_error": "In our tests on 74 crystals, 83 quadrupole couplings of various elements lay typically 10% from the measured ones, and within 25% four times in five, though small ones can be far off."}, "notes": ["The gradients are for atoms at rest. Vzz is the tensor's principal value of largest size. A coupling is the size of eQVzz/h, for the isotope's tabulated quadrupole moment Q (Stone, IAEA, INDC(NDS)-0833, 2021). A site's number counts its element's sites in the structure's order.", "Spin–orbit coupling is left out, which can move the gradients at and beside Te. In our tests it moved some heavy elements' by next to nothing, and Bi's in Bi₂Se₃ by over half.", "Our tests had no ²H, and no ¹⁴N in a molecule. Where water or a CH₃, NH₃ or NH₄ group turns, a measured coupling is an average, and can be far smaller."], "caution": "The crystal's structure or ground state is in some doubt; see the notes after the results.", "structure": {"cell": {"a": 6.725, "b": 7.425, "c": 7.666, "alpha": 63.83, "beta": 67.42, "gamma": 87.57}, "sites": [["C", "2i", 0.0222, 0.1783, 0.1352], ["C", "2i", 0.0616, 0.7147, 0.0179], ["C", "2i", 0.074, 0.3358, 0.7723], ["C", "2i", 0.2832, 0.2854, 0.7209], ["C", "2i", 0.2852, 0.6587, 0.958], ["C", "2i", 0.3509, 0.183, 0.8838], ["H", "2i", 0.0148, 0.4156, 0.6493], ["H", "2i", 0.3108, 0.5833, 0.858], ["H", "2i", 0.3113, 0.5551, 0.0989], ["H", "2i", 0.3912, 0.3246, 0.558], ["H", "2i", 0.4111, 0.7925, 0.8681], ["H", "2i", 0.5137, 0.1422, 0.8513], ["N", "2i", 0.2223, 0.1284, 0.088], ["Te", "2i", 0.1732, 0.915, 0.5372]], "relaxed_in": "r²SCAN+rVV10", "starting_structure": "a measured one from the Crystallography Open Database"}, "values": {"sites": {"C1": {"Vzz_1e21_V_per_m2": 1.84, "asymmetry": 0.77}, "C2": {"Vzz_1e21_V_per_m2": 2.62, "asymmetry": 0.21}, "C3": {"Vzz_1e21_V_per_m2": 3.32, "asymmetry": 0.18}, "C4": {"Vzz_1e21_V_per_m2": 2.74, "asymmetry": 0.13}, "C5": {"Vzz_1e21_V_per_m2": 0.75, "asymmetry": 0.19}, "C6": {"Vzz_1e21_V_per_m2": 2.66, "asymmetry": 0.79}, "H1": {"Vzz_1e21_V_per_m2": 2.91, "asymmetry": 0.07, "isotope": "2H", "quadrupole_coupling_size_MHz": 0.201, "highest_NQR_line_MHz": 0.154}, "H2": {"Vzz_1e21_V_per_m2": 2.73, "asymmetry": 0.03, "isotope": "2H", "quadrupole_coupling_size_MHz": 0.189, "highest_NQR_line_MHz": 0.143}, "H3": {"Vzz_1e21_V_per_m2": 2.8, "asymmetry": 0.04, "isotope": "2H", "quadrupole_coupling_size_MHz": 0.194, "highest_NQR_line_MHz": 0.148}, "H4": {"Vzz_1e21_V_per_m2": 2.91, "asymmetry": 0.07, "isotope": "2H", "quadrupole_coupling_size_MHz": 0.201, "highest_NQR_line_MHz": 0.154}, "H5": {"Vzz_1e21_V_per_m2": 2.73, "asymmetry": 0.02, "isotope": "2H", "quadrupole_coupling_size_MHz": 0.189, "highest_NQR_line_MHz": 0.142}, "H6": {"Vzz_1e21_V_per_m2": 2.75, "asymmetry": 0.08, "isotope": "2H", "quadrupole_coupling_size_MHz": 0.19, "highest_NQR_line_MHz": 0.146}, "N": {"Vzz_1e21_V_per_m2": -8.6, "asymmetry": 0.13, "Vzz_axis": "at 59° to its shortest bond (to C)", "isotope": "14N", "quadrupole_coupling_size_MHz": 4.25, "highest_NQR_line_MHz": 3.33}, "Te": {"Vzz_1e21_V_per_m2": -84.6, "asymmetry": 0.59}}}, "ground_state": {"method": "r²SCAN+rVV10", "program": "dft", "energy_above_hull_meV_per_atom": 209, "magnetic_order": "none"}, "notes_on_the_results": {"notes": ["By Löwdin's projections, N's p orbital along the axis of Vzz holds 1.59 electrons, and the two across it 1.17 each on average. These counts move charge from anions to cations, so they compare only between sites with like neighbours, and to about 0.03 electron. In our tests such counts followed large changes of a gradient, but not always those of about 10%.", "The remaining notes are on the crystal's structure and ground state.", "In our tests on crystals of molecules, so narrow a gap in r²SCAN+rVV10 was typically 25 to 40% narrower than HSE06's, which may itself be too narrow."]}, "run_times": {"this_property": ["r²SCAN+rVV10 single point with electric field gradients (28 atoms, 150 k-points): 13 s on 16 vCPUs (AMD EPYC).", "r²SCAN+rVV10 single point (28 atoms, 150 k-points): 20 s on 16 vCPUs (Intel Xeon).", "Together these used 8.8 vCPU-minutes."]}}